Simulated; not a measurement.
{"material": "amorphous Hf₀.₇Ga₀.₃O₁.₃₅N₀.₃₄ on 4H-SiC", "family": "amorphous insulators on GaN and silicon carbide", "design": {"channel": "4H-SiC", "host": "Hf", "guest": "Ga", "share": 0.3, "nitrogen": 0.2}, "what": "one periodic stack of amorphous Hf₀.₇Ga₀.₃O₁.₃₅N₀.₃₄ and 4H-SiC(0001), with two interfaces", "formula": "Ga11Hf26C120H24N15O58Si120", "method": "Quenched from the melt with the learned potential PET-MAD, and partly relaxed in r²SCAN with the channel's inner planes held. The barriers use this stack's line-up, HSE06 edges for the channel, and dielectric-dependent PBE0 edges for the vibrating glass. The channel is two mirrored halves, whose backs are capped with hydrogen and face each other across a gap.", "check_against_measurements": {"summary": "Barriers for holes were compared with 18 photoemission values from three groups, mostly of simple oxides on GaN. A change of insulator within one group's values was 0.63 eV off, against 1.03 eV for predicting no change, but among the metal oxides alone it was hardly better than predicting no change. Barriers for electrons failed the same check (1.6 eV off, no better than no change), and oxynitrides, the interface's own dipole and the other properties are unchecked.", "properties": {"barrier for holes": {"bar": "missed, with an error in a change of 0.63 eV, where 0.5 was allowed and predicting no change gives 1.03", "least_change_taken_as_resolved": "0.65 eV"}}, "failed": {"barrier for electrons": "an error in a change of 1.63 eV, against a bar of 0.50 and 1.60 for predicting no change"}}, "known_limit": "Against 12 measured cases on GaN and SiC, ten of this method's conduction edges were within about 0.8 eV, as often high as low. MgO's was about 3 eV too low, and that of an oxide of Al and Ti 1.5 eV too high. So a change in the barrier for electrons between insulators was no better than predicting none.", "caveats": ["By our own rule, a cell is partly crystallised if its cations' strongest Bragg peak is over half a perfect crystal's. Glassy ones have 0.15 to 0.4 of it, and some lie between.", "The hybrid's gaps of these glasses can miss those of real films by about 2 eV either way. Silica's is 9.9 eV against a measured 8.9 (Afanas'ev and Stesmans, 2000), and MgO's barriers on GaN are 2.3 eV for holes and 0.1 for electrons, against a measured 1.2 and 2.8 (Supardan and colleagues, 2019)."], "against_photoemission": "This very pair wasn't compared. In the check's HfO₂ on 4H-SiC, the insulator's conduction edge over the channel's valence edge is 0.23 eV above one group's measured value, and the barrier for holes is 0.57 eV above one group's measured value. Nitrogen moves the valence edge, and this design may miss by another amount.", "quench_ps": 13.8, "partly_crystallised": false, "strongest_bragg_peak_of_the_cations": 0.358, "barriers_ev": {"electrons": 0.244, "holes": 1.214}, "r2scan_gap_at_one_k_point_ev": 2.843, "largest_force_left_ev_angstrom": 0.119, "structure_from_learned_potential": {"lattice_angstrom": [[9.228, 5.328, 0.0], [-9.228, 5.328, 0.0], [0.0, 0.0, 43.296]], "sites_fractional": [["Si", 0.0057, 0.4985, 0.6348], ["Si", 0.1698, 0.8354, 0.6314], ["Si", 0.0018, 0.0007, 0.633], ["Si", 0.1701, 0.3359, 0.632], ["Si", 0.3397, 0.6725, 0.6313], ["Si", 0.3319, 0.1675, 0.6332], ["Si", 0.4999, 0.5036, 0.6322], ["Si", 0.669, 0.8367, 0.6328], ["Si", 0.5013, 0.0023, 0.6343], ["Si", 0.6651, 0.3366, 0.635], ["Si", 0.8375, 0.6696, 0.6327], ["Si", 0.8369, 0.1697, 0.6328], ["C", 0.169, 0.6676, 0.6186], ["C", 0.336, 0.0033, 0.6186], ["C", 0.1679, 0.1681, 0.6185], ["C", 0.3354, 0.5033, 0.6178], ["C", 0.5044, 0.8388, 0.6177], ["C", 0.4995, 0.3351, 0.6191], ["C", 0.6696, 0.6689, 0.6189], ["C", 0.8357, 0.002, 0.6185], ["C", 0.6679, 0.1709, 0.6198], ["C", 0.8358, 0.5004, 0.6205], ["C", 0.0019, 0.834, 0.6181], ["C", 0.0031, 0.3342, 0.6183], ["Si", 0.1667, 0.6664, 0.5748], ["Si", 0.3341, 0.0008, 0.5748], ["Si", 0.1667, 0.1668, 0.5748], ["Si", 0.3336, 0.5005, 0.5744], ["Si", 0.501, 0.8348, 0.5746], ["Si", 0.4999, 0.3334, 0.575], ["Si", 0.6673, 0.6671, 0.5748], ["Si", 0.8336, 0.0003, 0.5749], ["Si", 0.6666, 0.1675, 0.5755], ["Si", 0.8337, 0.4996, 0.5756], ["Si", 0.9999, 0.8332, 0.5745], ["Si", 0.0003, 0.3334, 0.5748], ["C", 0.1667, 0.5, 0.5604], ["C", 0.3333, 0.8333, 0.5604], ["C", 0.1667, 1.0, 0.5604], ["C", 0.3333, 0.3333, 0.5604], ["C", 0.5, 0.6667, 0.5604], ["C", 0.5, 0.1667, 0.5604], ["C", 0.6667, 0.5, 0.5604], ["C", 0.8333, 0.8333, 0.5604], ["C", 0.6667, 1.0, 0.5604], ["C", 0.8333, 0.3333, 0.5604], ["C", 0.0, 0.6667, 0.5604], ["C", 0.0, 0.1667, 0.5604], ["Si", 0.1667, 0.5, 0.5166], ["Si", 0.3333, 0.8333, 0.5166], ["Si", 0.1667, 1.0, 0.5166], ["Si", 0.3333, 0.3333, 0.5166], ["Si", 0.5, 0.6667, 0.5166], ["Si", 0.5, 0.1667, 0.5166], ["Si", 0.6667, 0.5, 0.5166], ["Si", 0.8333, 0.8333, 0.5166], ["Si", 0.6667, 1.0, 0.5166], ["Si", 0.8333, 0.3333, 0.5166], ["Si", 0.0, 0.6667, 0.5166], ["Si", 0.0, 0.1667, 0.5166], ["C", 0.1667, 0.6667, 0.5021], ["C", 0.3333, 0.0, 0.5021], ["C", 0.1667, 0.1667, 0.5021], ["C", 0.3333, 0.5, 0.5021], ["C", 0.5, 0.8333, 0.5021], ["C", 0.5, 0.3333, 0.5021], ["C", 0.6667, 0.6667, 0.5021], ["C", 0.8333, 0.0, 0.5021], ["C", 0.6667, 0.1667, 0.5021], ["C", 0.8333, 0.5, 0.5021], ["C", 0.0, 0.8333, 0.5021], ["C", 0.0, 0.3333, 0.5021], ["Si", 0.1667, 0.6667, 0.4585], ["Si", 0.3333, 0.0, 0.4585], ["Si", 0.1667, 0.1667, 0.4585], ["Si", 0.3333, 0.5, 0.4585], ["Si", 0.5, 0.8333, 0.4585], ["Si", 0.5, 0.3333, 0.4585], ["Si", 0.6667, 0.6667, 0.4585], ["Si", 0.8333, 0.0, 0.4585], ["Si", 0.6667, 0.1667, 0.4585], ["Si", 0.8333, 0.5, 0.4585], ["Si", 0.0, 0.8333, 0.4585], ["Si", 0.0, 0.3333, 0.4585], ["C", 1.0, 0.5, 0.4441], ["C", 0.1667, 0.8333, 0.4441], ["C", 0.0, 0.0, 0.4441], ["C", 0.1667, 0.3333, 0.4441], ["C", 0.3333, 0.6667, 0.4441], ["C", 0.3333, 0.1667, 0.4441], ["C", 0.5, 0.5, 0.4441], ["C", 0.6667, 0.8333, 0.4441], ["C", 0.5, 1.0, 0.4441], ["C", 0.6667, 0.3333, 0.4441], ["C", 0.8333, 0.6667, 0.4441], ["C", 0.8333, 0.1667, 0.4441], ["Si", 1.0, 0.5, 0.4003], ["Si", 0.1667, 0.8333, 0.4003], ["Si", 0.0, 0.0, 0.4003], ["Si", 0.1667, 0.3333, 0.4003], ["Si", 0.3333, 0.6667, 0.4003], ["Si", 0.3333, 0.1667, 0.4003], ["Si", 0.5, 0.5, 0.4003], ["Si", 0.6667, 0.8333, 0.4003], ["Si", 0.5, 1.0, 0.4003], ["Si", 0.6667, 0.3333, 0.4003], ["Si", 0.8333, 0.6667, 0.4003], ["Si", 0.8333, 0.1667, 0.4003], ["C", 0.1667, 0.6667, 0.3858], ["C", 0.3333, 0.0, 0.3858], ["C", 0.1667, 0.1667, 0.3858], ["C", 0.3333, 0.5, 0.3858], ["C", 0.5, 0.8333, 0.3858], ["C", 0.5, 0.3333, 0.3858], ["C", 0.6667, 0.6667, 0.3858], ["C", 0.8333, 0.0, 0.3858], ["C", 0.6667, 0.1667, 0.3858], ["C", 0.8333, 0.5, 0.3858], ["C", 0.0, 0.8333, 0.3858], ["C", 0.0, 0.3333, 0.3858], ["H", 0.1667, 0.6667, 0.361], ["H", 0.3333, 0.0, 0.361], ["H", 0.1667, 0.1667, 0.361], ["H", 0.3333, 0.5, 0.361], ["H", 0.5, 0.8333, 0.361], ["H", 0.5, 0.3333, 0.361], ["H", 0.6667, 0.6667, 0.361], ["H", 0.8333, 0.0, 0.361], ["H", 0.6667, 0.1667, 0.361], ["H", 0.8333, 0.5, 0.361], ["H", 0.0, 0.8333, 0.361], ["H", 0.0, 0.3333, 0.361], ["Si", 0.9993, 0.5023, 0.9988], ["Si", 0.165, 0.8341, 0.0009], ["Si", 0.9991, 0.0008, 0.0012], ["Si", 0.1678, 0.3359, 0.9976], ["Si", 0.3293, 0.6693, 0.9989], ["Si", 0.3273, 0.1668, 0.9975], ["Si", 0.4997, 0.5027, 0.9995], ["Si", 0.6629, 0.8335, 0.0024], ["Si", 0.4977, 0.0026, 0.9994], ["Si", 0.6645, 0.334, 0.999], ["Si", 0.8315, 0.6676, 0.0009], ["Si", 0.8321, 0.1704, 0.0013], ["C", 0.1644, 0.6674, 0.0146], ["C", 0.3318, 0.0026, 0.014], ["C", 0.1647, 0.1694, 0.014], ["C", 0.3321, 0.5027, 0.0136], ["C", 0.4964, 0.8347, 0.0144], ["C", 0.4972, 0.3339, 0.013], ["C", 0.6653, 0.6679, 0.015], ["C", 0.8314, 0.002, 0.0149], ["C", 0.6649, 0.1678, 0.0144], ["C", 0.8317, 0.5002, 0.0139], ["C", 0.9987, 0.8341, 0.0148], ["C", 0.0005, 0.3354, 0.0136], ["Si", 0.1664, 0.6666, 0.0581], ["Si", 0.3333, 0.0008, 0.0578], ["Si", 0.1669, 0.1678, 0.0577], ["Si", 0.3328, 0.5002, 0.0575], ["Si", 0.4987, 0.8334, 0.0582], ["Si", 0.4992, 0.3331, 0.0573], ["Si", 0.666, 0.6663, 0.0585], ["Si", 0.8332, 0.0008, 0.0586], ["Si", 0.6662, 0.1669, 0.0581], ["Si", 0.8331, 0.4998, 0.0578], ["Si", 0.0001, 0.8335, 0.0584], ["Si", 0.0006, 0.3339, 0.0577], ["C", 0.1667, 0.5, 0.0726], ["C", 0.3333, 0.8333, 0.0726], ["C", 0.1667, 1.0, 0.0726], ["C", 0.3333, 0.3333, 0.0726], ["C", 0.5, 0.6667, 0.0726], ["C", 0.5, 0.1667, 0.0726], ["C", 0.6667, 0.5, 0.0726], ["C", 0.8333, 0.8333, 0.0726], ["C", 0.6667, 1.0, 0.0726], ["C", 0.8333, 0.3333, 0.0726], ["C", 0.0, 0.6667, 0.0726], ["C", 0.0, 0.1667, 0.0726], ["Si", 0.1667, 0.5, 0.1163], ["Si", 0.3333, 0.8333, 0.1163], ["Si", 0.1667, 1.0, 0.1163], ["Si", 0.3333, 0.3333, 0.1163], ["Si", 0.5, 0.6667, 0.1163], ["Si", 0.5, 0.1667, 0.1163], ["Si", 0.6667, 0.5, 0.1163], ["Si", 0.8333, 0.8333, 0.1163], ["Si", 0.6667, 1.0, 0.1163], ["Si", 0.8333, 0.3333, 0.1163], ["Si", 0.0, 0.6667, 0.1163], ["Si", 0.0, 0.1667, 0.1163], ["C", 0.1667, 0.6667, 0.1309], ["C", 0.3333, 0.0, 0.1309], ["C", 0.1667, 0.1667, 0.1309], ["C", 0.3333, 0.5, 0.1309], ["C", 0.5, 0.8333, 0.1309], ["C", 0.5, 0.3333, 0.1309], ["C", 0.6667, 0.6667, 0.1309], ["C", 0.8333, 0.0, 0.1309], ["C", 0.6667, 0.1667, 0.1309], ["C", 0.8333, 0.5, 0.1309], ["C", 0.0, 0.8333, 0.1309], ["C", 0.0, 0.3333, 0.1309], ["Si", 0.1667, 0.6667, 0.1745], ["Si", 0.3333, 0.0, 0.1745], ["Si", 0.1667, 0.1667, 0.1745], ["Si", 0.3333, 0.5, 0.1745], ["Si", 0.5, 0.8333, 0.1745], ["Si", 0.5, 0.3333, 0.1745], ["Si", 0.6667, 0.6667, 0.1745], ["Si", 0.8333, 0.0, 0.1745], ["Si", 0.6667, 0.1667, 0.1745], ["Si", 0.8333, 0.5, 0.1745], ["Si", 0.0, 0.8333, 0.1745], ["Si", 0.0, 0.3333, 0.1745], ["C", 1.0, 0.5, 0.1889], ["C", 0.1667, 0.8333, 0.1889], ["C", 0.0, 0.0, 0.1889], ["C", 0.1667, 0.3333, 0.1889], ["C", 0.3333, 0.6667, 0.1889], ["C", 0.3333, 0.1667, 0.1889], ["C", 0.5, 0.5, 0.1889], ["C", 0.6667, 0.8333, 0.1889], ["C", 0.5, 1.0, 0.1889], ["C", 0.6667, 0.3333, 0.1889], ["C", 0.8333, 0.6667, 0.1889], ["C", 0.8333, 0.1667, 0.1889], ["Si", 1.0, 0.5, 0.2326], ["Si", 0.1667, 0.8333, 0.2326], ["Si", 0.0, 0.0, 0.2326], ["Si", 0.1667, 0.3333, 0.2326], ["Si", 0.3333, 0.6667, 0.2326], ["Si", 0.3333, 0.1667, 0.2326], ["Si", 0.5, 0.5, 0.2326], ["Si", 0.6667, 0.8333, 0.2326], ["Si", 0.5, 1.0, 0.2326], ["Si", 0.6667, 0.3333, 0.2326], ["Si", 0.8333, 0.6667, 0.2326], ["Si", 0.8333, 0.1667, 0.2326], ["C", 0.1667, 0.6667, 0.2472], ["C", 0.3333, 0.0, 0.2472], ["C", 0.1667, 0.1667, 0.2472], ["C", 0.3333, 0.5, 0.2472], ["C", 0.5, 0.8333, 0.2472], ["C", 0.5, 0.3333, 0.2472], ["C", 0.6667, 0.6667, 0.2472], ["C", 0.8333, 0.0, 0.2472], ["C", 0.6667, 0.1667, 0.2472], ["C", 0.8333, 0.5, 0.2472], ["C", 0.0, 0.8333, 0.2472], ["C", 0.0, 0.3333, 0.2472], ["H", 0.1667, 0.6667, 0.2719], ["H", 0.3333, 0.0, 0.2719], ["H", 0.1667, 0.1667, 0.2719], ["H", 0.3333, 0.5, 0.2719], ["H", 0.5, 0.8333, 0.2719], ["H", 0.5, 0.3333, 0.2719], ["H", 0.6667, 0.6667, 0.2719], ["H", 0.8333, 0.0, 0.2719], ["H", 0.6667, 0.1667, 0.2719], ["H", 0.8333, 0.5, 0.2719], ["H", 0.0, 0.8333, 0.2719], ["H", 0.0, 0.3333, 0.2719], ["Ga", 0.2349, 0.9303, 0.7695], ["O", 0.8422, 0.6748, 0.6721], ["O", 0.5123, 0.9482, 0.8479], ["O", 0.0084, 0.991, 0.6702], ["O", 0.1974, 0.0837, 0.7761], ["Ga", 0.2592, 0.2596, 0.6998], ["Hf", 0.2413, 0.4352, 0.8615], ["N", 0.0084, 0.506, 0.9594], ["O", 0.1632, 0.0461, 0.8988], ["O", 0.8954, 0.4466, 0.7866], ["O", 0.9792, 0.6677, 0.9046], ["O", 0.17, 0.5117, 0.9059], ["Hf", 0.6079, 0.849, 0.8703], ["O", 0.2859, 0.8713, 0.9075], ["O", 0.0965, 0.7074, 0.7182], ["O", 0.6913, 0.736, 0.8446], ["Hf", 0.2056, 0.1732, 0.8179], ["O", 0.7913, 0.0082, 0.7368], ["O", 0.8226, 0.854, 0.904], ["O", 0.0832, 0.2089, 0.8513], ["O", 0.0641, 0.2416, 0.7911], ["O", 0.9679, 0.4016, 0.737], ["O", 0.646, 0.346, 0.6735], ["Hf", 0.5222, 0.5964, 0.8158], ["N", 0.5348, 0.7722, 0.793], ["Hf", 0.4815, 0.1485, 0.7043], ["O", 0.4041, 0.472, 0.7721], ["O", 0.8253, 0.6704, 0.9633], ["O", 0.7413, 0.1325, 0.7888], ["O", 0.8366, 0.1656, 0.6706], ["O", 0.5982, 0.6068, 0.7226], ["Ga", 0.2068, 0.2039, 0.931], ["Hf", 0.9046, 0.2049, 0.8254], ["Hf", 0.2072, 0.4369, 0.7615], ["O", 0.3233, 0.9737, 0.7275], ["Hf", 0.5524, 0.1614, 0.8179], ["O", 0.4398, 0.3053, 0.7222], ["Hf", 0.3612, 0.5214, 0.9338], ["O", 0.6648, 0.4863, 0.8978], ["O", 0.1994, 0.7604, 0.8435], ["Ga", 0.3284, 0.005, 0.9407], ["N", 0.4986, 0.0045, 0.6744], ["Ga", 0.0896, 0.4114, 0.7012], ["N", 0.3278, 0.3643, 0.8984], ["N", 0.3076, 0.1504, 0.9583], ["Ga", 0.5016, 0.8411, 0.9407], ["O", 0.983, 0.9934, 0.9635], ["O", 0.5758, 0.3303, 0.8496], ["Ga", 0.7772, 0.2841, 0.7596], ["Ga", 0.6716, 0.5263, 0.6926], ["Ga", 0.4535, 0.6279, 0.7033], ["N", 0.4968, 0.004, 0.9589], ["Hf", 0.831, 0.9964, 0.9383], ["O", 0.7571, 0.4986, 0.7309], ["Hf", 0.3759, 0.7909, 0.8161], ["O", 0.0423, 0.4192, 0.8425], ["N", 0.3298, 0.6793, 0.9584], ["O", 0.8315, 0.1711, 0.9613], ["O", 0.1704, 0.8373, 0.6696], ["Ga", 0.4751, 0.3277, 0.8856], ["O", 0.505, 0.8403, 0.7232], ["Hf", 0.3001, 0.79, 0.7031], ["Hf", 0.5715, 0.451, 0.7571], ["Hf", 0.781, 0.4195, 0.868], ["O", 0.3275, 0.1671, 0.672], ["Hf", 0.8842, 0.7793, 0.8133], ["O", 0.9953, 0.1561, 0.9128], ["O", 0.0183, 0.4884, 0.6718], ["N", 0.177, 0.3431, 0.9573], ["O", 0.5049, 0.516, 0.9615], ["O", 0.6584, 0.9915, 0.9114], ["Hf", 0.9959, 0.0539, 0.7524], ["O", 0.6504, 0.1552, 0.7284], ["N", 0.0462, 0.7514, 0.7847], ["O", 0.1661, 0.8319, 0.9625], ["O", 0.3436, 0.098, 0.8358], ["N", 0.2667, 0.5694, 0.7221], ["O", 0.4064, 0.6525, 0.8498], ["O", 0.8897, 0.9409, 0.7911], ["Hf", 0.9567, 0.5935, 0.7489], ["O", 0.4805, 0.1689, 0.9034], ["Hf", 0.0421, 0.5878, 0.8174], ["O", 0.8857, 0.6, 0.8414], ["Hf", 0.646, 0.1874, 0.9283], ["O", 0.5971, 0.2891, 0.7796], ["N", 0.3472, 0.3847, 0.8295], ["Hf", 0.9965, 0.3482, 0.9308], ["O", 0.1828, 0.342, 0.6702], ["O", 0.6657, 0.8414, 0.6708], ["N", 0.0526, 0.9326, 0.8428], ["O", 0.5008, 0.7138, 0.9081], ["Ga", 0.0157, 0.842, 0.6913], ["Hf", 0.2296, 0.9401, 0.8671], ["O", 0.6619, 0.8417, 0.9637], ["Hf", 0.9816, 0.0171, 0.8753], ["N", 0.1278, 0.2575, 0.7287], ["Hf", 0.8076, 0.6629, 0.9194], ["O", 0.6663, 0.324, 0.9615], ["O", 0.9988, 0.8966, 0.7297], ["N", 0.8273, 0.3216, 0.9034], ["O", 0.2157, 0.5959, 0.7929], ["N", 0.4221, 0.9629, 0.7868], ["O", 0.8097, 0.0267, 0.8538], ["Hf", 0.5986, 0.9384, 0.7653], ["O", 0.7541, 0.2576, 0.8384], ["Hf", 0.1457, 0.6752, 0.9314], ["Hf", 0.6902, 0.0084, 0.6968], ["O", 0.5015, 0.5128, 0.6706], ["O", 0.6907, 0.5986, 0.7916], ["O", 0.3561, 0.6867, 0.669]]}, "structure_after_r2scan": {"lattice_angstrom": [[9.228, 5.328, 0.0], [-9.228, 5.328, 0.0], [0.0, 0.0, 43.296]], "sites_fractional": [["Si", 0.0049, 0.4962, 0.635], ["Si", 0.1681, 0.8319, 0.6321], ["Si", 0.0012, 0.9997, 0.6327], ["Si", 0.1692, 0.3331, 0.6323], ["Si", 0.3388, 0.6694, 0.6314], ["Si", 0.3315, 0.1646, 0.633], ["Si", 0.4993, 0.5009, 0.6321], ["Si", 0.6684, 0.8339, 0.6324], ["Si", 0.5005, 0.9989, 0.6344], ["Si", 0.6646, 0.3339, 0.6348], ["Si", 0.8356, 0.6666, 0.6326], ["Si", 0.8361, 0.1672, 0.6329], ["C", 0.1683, 0.6655, 0.6188], ["C", 0.3344, 0.9997, 0.6189], ["C", 0.1676, 0.1663, 0.6183], ["C", 0.3344, 0.5005, 0.6179], ["C", 0.5035, 0.8357, 0.6177], ["C", 0.4989, 0.3327, 0.619], ["C", 0.6687, 0.6664, 0.6186], ["C", 0.8352, 0.0002, 0.6182], ["C", 0.6674, 0.1684, 0.6199], ["C", 0.8355, 0.4985, 0.6205], ["C", 0.001, 0.8322, 0.6184], ["C", 0.0023, 0.3321, 0.6184], ["Si", 0.1666, 0.6662, 0.575], ["Si", 0.3338, 1.0, 0.575], ["Si", 0.1667, 0.1665, 0.5748], ["Si", 0.3335, 0.5, 0.5745], ["Si", 0.5008, 0.8344, 0.5746], ["Si", 0.4997, 0.3329, 0.5751], ["Si", 0.667, 0.6667, 0.5748], ["Si", 0.8336, 0.0001, 0.5748], ["Si", 0.6665, 0.1671, 0.5756], ["Si", 0.8337, 0.4992, 0.5756], ["Si", 0.9999, 0.8329, 0.5747], ["Si", 0.0003, 0.3331, 0.5749], ["C", 0.1667, 0.5, 0.5604], ["C", 0.3333, 0.8333, 0.5604], ["C", 0.1667, 1.0, 0.5604], ["C", 0.3333, 0.3333, 0.5604], ["C", 0.5, 0.6667, 0.5604], ["C", 0.5, 0.1667, 0.5604], ["C", 0.6667, 0.5, 0.5604], ["C", 0.8333, 0.8333, 0.5604], ["C", 0.6667, 1.0, 0.5604], ["C", 0.8333, 0.3333, 0.5604], ["C", 0.0, 0.6667, 0.5604], ["C", 0.0, 0.1667, 0.5604], ["Si", 0.1667, 0.5, 0.5166], ["Si", 0.3333, 0.8333, 0.5166], ["Si", 0.1667, 1.0, 0.5166], ["Si", 0.3333, 0.3333, 0.5166], ["Si", 0.5, 0.6667, 0.5166], ["Si", 0.5, 0.1667, 0.5166], ["Si", 0.6667, 0.5, 0.5166], ["Si", 0.8333, 0.8333, 0.5166], ["Si", 0.6667, 1.0, 0.5166], ["Si", 0.8333, 0.3333, 0.5166], ["Si", 0.0, 0.6667, 0.5166], ["Si", 0.0, 0.1667, 0.5166], ["C", 0.1667, 0.6667, 0.5021], ["C", 0.3333, 0.0, 0.5021], ["C", 0.1667, 0.1667, 0.5021], ["C", 0.3333, 0.5, 0.5021], ["C", 0.5, 0.8333, 0.5021], ["C", 0.5, 0.3333, 0.5021], ["C", 0.6667, 0.6667, 0.5021], ["C", 0.8333, 0.0, 0.5021], ["C", 0.6667, 0.1667, 0.5021], ["C", 0.8333, 0.5, 0.5021], ["C", 0.0, 0.8333, 0.5021], ["C", 0.0, 0.3333, 0.5021], ["Si", 0.1667, 0.6667, 0.4585], ["Si", 0.3333, 0.0, 0.4585], ["Si", 0.1667, 0.1667, 0.4585], ["Si", 0.3333, 0.5, 0.4585], ["Si", 0.5, 0.8333, 0.4585], ["Si", 0.5, 0.3333, 0.4585], ["Si", 0.6667, 0.6667, 0.4585], ["Si", 0.8333, 0.0, 0.4585], ["Si", 0.6667, 0.1667, 0.4585], ["Si", 0.8333, 0.5, 0.4585], ["Si", 0.0, 0.8333, 0.4585], ["Si", 0.0, 0.3333, 0.4585], ["C", 1.0, 0.5, 0.4441], ["C", 0.1667, 0.8333, 0.4441], ["C", 0.0, 0.0, 0.4441], ["C", 0.1667, 0.3333, 0.4441], ["C", 0.3333, 0.6667, 0.4441], ["C", 0.3333, 0.1667, 0.4441], ["C", 0.5, 0.5, 0.4441], ["C", 0.6667, 0.8333, 0.4441], ["C", 0.5, 1.0, 0.4441], ["C", 0.6667, 0.3333, 0.4441], ["C", 0.8333, 0.6667, 0.4441], ["C", 0.8333, 0.1667, 0.4441], ["Si", 1.0, 0.5, 0.4003], ["Si", 0.1667, 0.8333, 0.4003], ["Si", 0.0, 0.0, 0.4003], ["Si", 0.1667, 0.3333, 0.4003], ["Si", 0.3333, 0.6667, 0.4003], ["Si", 0.3333, 0.1667, 0.4003], ["Si", 0.5, 0.5, 0.4003], ["Si", 0.6667, 0.8333, 0.4003], ["Si", 0.5, 1.0, 0.4003], ["Si", 0.6667, 0.3333, 0.4003], ["Si", 0.8333, 0.6667, 0.4003], ["Si", 0.8333, 0.1667, 0.4003], ["C", 0.1667, 0.6667, 0.3858], ["C", 0.3333, 0.0, 0.3858], ["C", 0.1667, 0.1667, 0.3858], ["C", 0.3333, 0.5, 0.3858], ["C", 0.5, 0.8333, 0.3858], ["C", 0.5, 0.3333, 0.3858], ["C", 0.6667, 0.6667, 0.3858], ["C", 0.8333, 0.0, 0.3858], ["C", 0.6667, 0.1667, 0.3858], ["C", 0.8333, 0.5, 0.3858], ["C", 0.0, 0.8333, 0.3858], ["C", 0.0, 0.3333, 0.3858], ["H", 0.1667, 0.6667, 0.361], ["H", 0.3333, 0.0, 0.361], ["H", 0.1667, 0.1667, 0.361], ["H", 0.3333, 0.5, 0.361], ["H", 0.5, 0.8333, 0.361], ["H", 0.5, 0.3333, 0.361], ["H", 0.6667, 0.6667, 0.361], ["H", 0.8333, 0.0, 0.361], ["H", 0.6667, 0.1667, 0.361], ["H", 0.8333, 0.5, 0.361], ["H", 0.0, 0.8333, 0.361], ["H", 0.0, 0.3333, 0.361], ["Si", 0.9989, 0.5003, 0.9986], ["Si", 0.165, 0.8323, 0.0008], ["Si", 0.9984, 0.9987, 0.0013], ["Si", 0.1674, 0.3334, 0.998], ["Si", 0.3299, 0.6671, 0.999], ["Si", 0.3264, 0.1636, 0.9978], ["Si", 0.4999, 0.5005, 0.9997], ["Si", 0.6627, 0.8316, 0.0025], ["Si", 0.4974, 0.0, 0.9996], ["Si", 0.6644, 0.3324, 0.9993], ["Si", 0.8313, 0.6658, 0.0006], ["Si", 0.8316, 0.1681, 0.0012], ["C", 0.1645, 0.6658, 0.0146], ["C", 0.3317, 0.0004, 0.0142], ["C", 0.1643, 0.1671, 0.0142], ["C", 0.3323, 0.5007, 0.0137], ["C", 0.4966, 0.8329, 0.0147], ["C", 0.4968, 0.3318, 0.0132], ["C", 0.6655, 0.6663, 0.0149], ["C", 0.831, 0.0002, 0.015], ["C", 0.6649, 0.1662, 0.0144], ["C", 0.8315, 0.4991, 0.0139], ["C", 0.9986, 0.8323, 0.0147], ["C", 0.9999, 0.3334, 0.0136], ["Si", 0.1663, 0.6662, 0.058], ["Si", 0.3332, 0.0004, 0.0578], ["Si", 0.1667, 0.1673, 0.0578], ["Si", 0.3328, 0.4999, 0.0576], ["Si", 0.4987, 0.833, 0.0582], ["Si", 0.499, 0.3327, 0.0574], ["Si", 0.6662, 0.6661, 0.0584], ["Si", 0.8331, 0.0005, 0.0586], ["Si", 0.6662, 0.1665, 0.0581], ["Si", 0.8331, 0.4996, 0.0577], ["Si", 0.0, 0.833, 0.0583], ["Si", 0.0004, 0.3335, 0.0577], ["C", 0.1667, 0.5, 0.0726], ["C", 0.3333, 0.8333, 0.0726], ["C", 0.1667, 1.0, 0.0726], ["C", 0.3333, 0.3333, 0.0726], ["C", 0.5, 0.6667, 0.0726], ["C", 0.5, 0.1667, 0.0726], ["C", 0.6667, 0.5, 0.0726], ["C", 0.8333, 0.8333, 0.0726], ["C", 0.6667, 1.0, 0.0726], ["C", 0.8333, 0.3333, 0.0726], ["C", 0.0, 0.6667, 0.0726], ["C", 0.0, 0.1667, 0.0726], ["Si", 0.1667, 0.5, 0.1163], ["Si", 0.3333, 0.8333, 0.1163], ["Si", 0.1667, 1.0, 0.1163], ["Si", 0.3333, 0.3333, 0.1163], ["Si", 0.5, 0.6667, 0.1163], ["Si", 0.5, 0.1667, 0.1163], ["Si", 0.6667, 0.5, 0.1163], ["Si", 0.8333, 0.8333, 0.1163], ["Si", 0.6667, 1.0, 0.1163], ["Si", 0.8333, 0.3333, 0.1163], ["Si", 0.0, 0.6667, 0.1163], ["Si", 0.0, 0.1667, 0.1163], ["C", 0.1667, 0.6667, 0.1309], ["C", 0.3333, 0.0, 0.1309], ["C", 0.1667, 0.1667, 0.1309], ["C", 0.3333, 0.5, 0.1309], ["C", 0.5, 0.8333, 0.1309], ["C", 0.5, 0.3333, 0.1309], ["C", 0.6667, 0.6667, 0.1309], ["C", 0.8333, 0.0, 0.1309], ["C", 0.6667, 0.1667, 0.1309], ["C", 0.8333, 0.5, 0.1309], ["C", 0.0, 0.8333, 0.1309], ["C", 0.0, 0.3333, 0.1309], ["Si", 0.1667, 0.6667, 0.1745], ["Si", 0.3333, 0.0, 0.1745], ["Si", 0.1667, 0.1667, 0.1745], ["Si", 0.3333, 0.5, 0.1745], ["Si", 0.5, 0.8333, 0.1745], ["Si", 0.5, 0.3333, 0.1745], ["Si", 0.6667, 0.6667, 0.1745], ["Si", 0.8333, 0.0, 0.1745], ["Si", 0.6667, 0.1667, 0.1745], ["Si", 0.8333, 0.5, 0.1745], ["Si", 0.0, 0.8333, 0.1745], ["Si", 0.0, 0.3333, 0.1745], ["C", 1.0, 0.5, 0.1889], ["C", 0.1667, 0.8333, 0.1889], ["C", 0.0, 0.0, 0.1889], ["C", 0.1667, 0.3333, 0.1889], ["C", 0.3333, 0.6667, 0.1889], ["C", 0.3333, 0.1667, 0.1889], ["C", 0.5, 0.5, 0.1889], ["C", 0.6667, 0.8333, 0.1889], ["C", 0.5, 1.0, 0.1889], ["C", 0.6667, 0.3333, 0.1889], ["C", 0.8333, 0.6667, 0.1889], ["C", 0.8333, 0.1667, 0.1889], ["Si", 1.0, 0.5, 0.2326], ["Si", 0.1667, 0.8333, 0.2326], ["Si", 0.0, 0.0, 0.2326], ["Si", 0.1667, 0.3333, 0.2326], ["Si", 0.3333, 0.6667, 0.2326], ["Si", 0.3333, 0.1667, 0.2326], ["Si", 0.5, 0.5, 0.2326], ["Si", 0.6667, 0.8333, 0.2326], ["Si", 0.5, 1.0, 0.2326], ["Si", 0.6667, 0.3333, 0.2326], ["Si", 0.8333, 0.6667, 0.2326], ["Si", 0.8333, 0.1667, 0.2326], ["C", 0.1667, 0.6667, 0.2472], ["C", 0.3333, 0.0, 0.2472], ["C", 0.1667, 0.1667, 0.2472], ["C", 0.3333, 0.5, 0.2472], ["C", 0.5, 0.8333, 0.2472], ["C", 0.5, 0.3333, 0.2472], ["C", 0.6667, 0.6667, 0.2472], ["C", 0.8333, 0.0, 0.2472], ["C", 0.6667, 0.1667, 0.2472], ["C", 0.8333, 0.5, 0.2472], ["C", 0.0, 0.8333, 0.2472], ["C", 0.0, 0.3333, 0.2472], ["H", 0.1667, 0.6667, 0.2719], ["H", 0.3333, 0.0, 0.2719], ["H", 0.1667, 0.1667, 0.2719], ["H", 0.3333, 0.5, 0.2719], ["H", 0.5, 0.8333, 0.2719], ["H", 0.5, 0.3333, 0.2719], ["H", 0.6667, 0.6667, 0.2719], ["H", 0.8333, 0.0, 0.2719], ["H", 0.6667, 0.1667, 0.2719], ["H", 0.8333, 0.5, 0.2719], ["H", 0.0, 0.8333, 0.2719], ["H", 0.0, 0.3333, 0.2719], ["Ga", 0.2305, 0.9125, 0.7692], ["O", 0.8387, 0.6711, 0.672], ["O", 0.5112, 0.9342, 0.8467], ["O", 0.0073, 0.9924, 0.6702], ["O", 0.192, 0.0644, 0.7764], ["Ga", 0.2525, 0.2457, 0.6995], ["Hf", 0.2369, 0.4206, 0.8613], ["N", 0.008, 0.5022, 0.9592], ["O", 0.1626, 0.0329, 0.8987], ["O", 0.8894, 0.4316, 0.7863], ["O", 0.9896, 0.6785, 0.9043], ["O", 0.1693, 0.5057, 0.9063], ["Hf", 0.6067, 0.837, 0.8701], ["O", 0.2945, 0.8655, 0.9077], ["O", 0.1115, 0.6937, 0.7222], ["O", 0.6888, 0.7213, 0.8444], ["Hf", 0.2015, 0.1552, 0.8182], ["O", 0.79, 0.9942, 0.7364], ["O", 0.8198, 0.8437, 0.9045], ["O", 0.0813, 0.194, 0.8513], ["O", 0.0588, 0.2227, 0.791], ["O", 0.9677, 0.388, 0.737], ["O", 0.6457, 0.341, 0.6733], ["Hf", 0.5176, 0.5785, 0.8158], ["N", 0.5285, 0.7525, 0.7926], ["Hf", 0.4814, 0.1414, 0.7044], ["O", 0.4001, 0.4531, 0.7723], ["O", 0.8264, 0.6679, 0.9629], ["O", 0.7384, 0.1155, 0.7886], ["O", 0.8351, 0.1603, 0.6707], ["O", 0.5974, 0.5961, 0.7232], ["Ga", 0.2006, 0.1961, 0.9321], ["Hf", 0.9002, 0.1883, 0.8255], ["Hf", 0.2036, 0.4193, 0.7616], ["O", 0.3243, 0.9674, 0.7271], ["Hf", 0.5448, 0.1407, 0.8183], ["O", 0.4367, 0.295, 0.722], ["Hf", 0.3612, 0.516, 0.9339], ["O", 0.6663, 0.4766, 0.8973], ["O", 0.1956, 0.7413, 0.8437], ["Ga", 0.3331, 0.0054, 0.9398], ["N", 0.4974, 0.9974, 0.6744], ["Ga", 0.0885, 0.4058, 0.7009], ["N", 0.324, 0.3543, 0.8989], ["N", 0.3049, 0.1441, 0.9586], ["Ga", 0.4997, 0.8369, 0.9404], ["O", 0.9819, 0.9922, 0.9637], ["O", 0.5664, 0.3082, 0.8504], ["Ga", 0.7734, 0.2687, 0.7601], ["Ga", 0.671, 0.5187, 0.6929], ["Ga", 0.4513, 0.6132, 0.7033], ["N", 0.4967, 0.9993, 0.9593], ["Hf", 0.8282, 0.9891, 0.9381], ["O", 0.7547, 0.4856, 0.7304], ["Hf", 0.3703, 0.7718, 0.8157], ["O", 0.0352, 0.4017, 0.8426], ["N", 0.331, 0.6747, 0.9585], ["O", 0.8301, 0.1662, 0.9612], ["O", 0.1626, 0.8276, 0.6706], ["Ga", 0.4722, 0.3172, 0.8869], ["O", 0.504, 0.8282, 0.7229], ["Hf", 0.3031, 0.7835, 0.703], ["Hf", 0.5688, 0.4359, 0.7571], ["Hf", 0.7734, 0.3996, 0.8674], ["O", 0.3263, 0.1599, 0.6717], ["Hf", 0.876, 0.7623, 0.8141], ["O", 0.9975, 0.1494, 0.9132], ["O", 0.0174, 0.4858, 0.6721], ["N", 0.1758, 0.3388, 0.9577], ["O", 0.5039, 0.5116, 0.9617], ["O", 0.656, 0.9832, 0.9113], ["Hf", 0.9928, 0.037, 0.7526], ["O", 0.6498, 0.1454, 0.7283], ["N", 0.0421, 0.7345, 0.7855], ["O", 0.1683, 0.8285, 0.9625], ["O", 0.3358, 0.0765, 0.836], ["N", 0.2679, 0.5509, 0.722], ["O", 0.4047, 0.637, 0.8496], ["O", 0.8847, 0.9235, 0.7911], ["Hf", 0.9544, 0.5792, 0.7489], ["O", 0.4807, 0.1623, 0.9055], ["Hf", 0.0367, 0.5725, 0.8175], ["O", 0.8801, 0.5822, 0.8418], ["Hf", 0.648, 0.1817, 0.9298], ["O", 0.5913, 0.2718, 0.7798], ["N", 0.3413, 0.3688, 0.8296], ["Hf", 0.9974, 0.3441, 0.9308], ["O", 0.1793, 0.3344, 0.6705], ["O", 0.6674, 0.8382, 0.6703], ["N", 0.0451, 0.914, 0.8434], ["O", 0.4998, 0.7056, 0.908], ["Ga", 0.0084, 0.8404, 0.6898], ["Hf", 0.2205, 0.9188, 0.8676], ["O", 0.6604, 0.8387, 0.964], ["Hf", 0.9816, 0.0053, 0.8759], ["N", 0.1247, 0.2386, 0.7293], ["Hf", 0.8091, 0.6545, 0.9191], ["O", 0.666, 0.3214, 0.9618], ["O", 0.995, 0.8779, 0.7295], ["N", 0.8262, 0.3128, 0.9036], ["O", 0.2093, 0.5757, 0.7932], ["N", 0.4186, 0.9438, 0.7863], ["O", 0.8076, 0.0127, 0.8542], ["Hf", 0.5966, 0.9203, 0.7652], ["O", 0.7466, 0.2375, 0.8382], ["Hf", 0.1485, 0.6727, 0.9318], ["Hf", 0.6914, 0.002, 0.6968], ["O", 0.5025, 0.5087, 0.6705], ["O", 0.6864, 0.5806, 0.7919], ["O", 0.3535, 0.6791, 0.6691]]}, "definitions": "The barrier for holes is the channel's valence edge less the insulator's, and that for electrons is the insulator's conduction edge less the channel's. By our own rule, the glass's valence edge passes over one filled level for every 20 anions, which in oxides usually puts it 0.2 to 0.7 eV under the highest, and with nitrogen can put it further. Its conduction edge passes over up to as many empty levels that are spread over fewer than ten atoms.", "run_times": ["r²SCAN and HSE06 on the channel's crystal (8 atoms): 8 s on 16 vCPUs (Intel Xeon).", "melt, quench and vibrations of the glass with PET-MAD, 6 runs (107 atoms): 1,908 to 2,082 s each on 4 vCPUs (AMD EPYC).", "r²SCAN relaxation of the glass in the DFT code, 6 runs (107 atoms): 168 to 627 s each on 16 vCPUs (AMD EPYC, Intel Xeon).", "levels of the glass in the DFT code, once with HSE06 and twice with dielectric-dependent PBE0, 6 runs (107 atoms): 485 to 1,202 s each on 16 vCPUs (AMD EPYC, Intel Xeon).", "melt and quench of the insulator on the channel with PET-MAD, 10 runs (278 atoms): 1,210 to 4,407 s each on 16 vCPUs (AMD EPYC).", "r²SCAN relaxation of the stack in the DFT code, 10 runs (374 atoms): 203 to 678 s each on 16 vCPUs (AMD EPYC, Intel Xeon)."]}